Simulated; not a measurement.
{"step": "HCHO* → CH2* + O*", "face": "ε-TaN(10-11)", "about": "Part of a network of reactions for the thermal atomic layer deposition of TaN on itself. The slab was cut from the crystal at rev-vdW-DF2's lattice (a = 5.210, c = 2.913 Å), and is 9.2 Å thick, with its lowest 58% of atoms held and N outermost. In rev-vdW-DF2 it had the lowest surface energy of 12 endings with the film's own formula, of 4 low-index faces that aren't polar, each in its smallest cell. In rev-vdW-DF2's tests of this slab with Cl, CO and an adatom, a finer k-mesh than the energies' moved an energy of adsorption by up to 0.02 eV (0.7%), a wider cell (where the site was the same) by 0.006 eV (0.3%), and more held layers by 0.03 eV (1.1%), where the percentages are of those energies' mean size. Vibrations are taken on a rigid slab, so by the reduced mass the stretch of a bond to one of its N, other than H's, can be a quarter or more too low. The film is taken to be this form of the crystal, though it may grow in another, or be amorphous.", "method": "Plane-wave PAW DFT in our DFT code. rev-vdW-DF2 made the structures and vibrations, from starts that learned potentials proposed, and r²SCAN+rVV10, optB88-vdW and RPBE are single points on those structures. optB88-vdW is close kin to rev-vdW-DF2, so their agreement shows little, and RPBE has no dispersion, so it binds large fragments too weakly. A star marks what is adsorbed. Each fragment is alone in its cell on a clean face, where a film that grows is crowded and rough. Energies are electronic, with no zero-point energy unless they say so. The slab is Ta48N48, with its lowest 56 atoms held, in a cell of 1.12 nm² by 25 Å, with a dipole correction. Its k-mesh is 2×2 shifted for structures and 3×3 shifted for energies, which are extrapolated from a Gaussian smearing of 0.2 eV. Each energy had a search for lower electronic states. rev-vdW-DF2's also tested for a magnet, and the other methods have spin only where it found one. Wavenumbers are with the slab held still, so by the reduced mass the stretch of a bond to one of its atoms is too low, by up to about half where that atom is much the lighter. Reactants and products are each at their lowest found, and apart, from runs that aren't among those timed here. Free molecules and solids were relaxed in rev-vdW-DF2 too, in cells and meshes of their own, and each method has one cutoff for them and the slab. Atoms count as bonded within 1.22 times the sum of their covalent radii plus 0.1 Å, and hollows of different stacking aren't told apart.", "search": "The learned potential PET-MAD began 18 scans and 40 guesses with the bonds half made, and refined the lowest, which it also tried at 24 other places. Another learned potential climbed from 32 copies of the lowest tops. DFT tried 2 of the lowest paths, and a lower one may exist. Moves between sites and conformers are taken to be faster than the step. One calculator jumped between all these structures, which is the likely cause of any warning on its trajectory's energy.", "known_errors": ["Against 15 barriers of small molecules on Ru, Rh, Ir and NiAl, derived from measurements (three are those of functionals that match molecular beams, one of them RPBE), the mean absolute error was 0.41 eV (46% of the mean size) in rev-vdW-DF2, 0.50 (55%) in r²SCAN+rVV10, 0.35 (39%) in optB88-vdW and 0.16 (18%) in RPBE. On average rev-vdW-DF2 put the 7 from the gas 0.56 eV (77%) too low, the 5 splittings on the surface 0.29 eV (31%) too low and the 3 recombinations 0.28 eV (22%) too high. In rev-vdW-DF2, 29 differences between them of over 0.2 eV (0.87 on average) were 58% off, and 86% had the right sign. So rev-vdW-DF2 missed our pass mark (0.2 eV and 25%, with differences under 50% off and 85% right in sign). RPBE met it. Trends between faces are barely tested. No measured case had a halogen, a precursor or a large ligand, or was on Mo or a silicide.", "A random 162 steps were searched again on PET-MAD alone, about three times as hard and from another seed. In rev-vdW-DF2 its top was over 0.1 eV lower (about 14% of a typical barrier) in 24, and that much higher in 11. Only 10 of the lower ones were converged saddles that lead to the products, and those were at most 0.5 eV lower.", "As a test of the program alone, VASP made r²SCAN+rVV10 single points on the same structures for 1099 steps of smaller fragments without spin. Its barriers differed from our DFT code's by a mean 0.004 eV (0.6% of their mean size), and by at most 0.03."], "outcome": "The top is a saddle that was converged on DFT's forces, with a negative curvature along its mode. DFT relaxations from its two sides gave the structures before and after it. Those could stop at 0.05 eV/Å, so either may be a shelf and no true minimum.", "top_above_the_reactants_eV": {"rev-vdW-DF2": 0.81, "r²SCAN+rVV10": 0.89, "optB88-vdW": 0.76, "RPBE": 0.87, "range": "0.13 eV, 16% of their mean size (0.13 eV without RPBE)"}, "top_above_the_free_molecule_eV": {"rev-vdW-DF2": -2.39, "r²SCAN+rVV10": -2.66, "optB88-vdW": -2.45, "RPBE": -1.53, "range": "1.13 eV, 50% of their mean size (0.27 eV without RPBE)", "signs": "agree"}, "reaction_energy_eV": {"rev-vdW-DF2": -1.4, "r²SCAN+rVV10": -1.47, "optB88-vdW": -1.46, "RPBE": -1.42, "range": "0.07 eV, 5% of their mean size (0.07 eV without RPBE)", "signs": "agree"}, "rates": {"about": "By transition-state theory, at kT/h over the highest in free energy of the top and the two sides, with no tunnelling, diffusion or count of equivalent paths. Where two fragments meet, a constant is per site, and is to be multiplied by both coverages. The adsorbate's atoms vibrate harmonically on a rigid slab, with imaginary modes and those under 50 cm⁻¹ raised to that, which understates the entropy of what is loosely bound.", "°C": [200, 300, 400], "forward": {"rev-vdW-DF2_zero_point_change_to_the_top_eV": -0.09, "rev-vdW-DF2_prefactor_over_the_top_at_300_°C_per_s": "9.3e+12", "log10_rate_constant_per_s": {"rev-vdW-DF2": [5.2, 6.6, 7.6], "r²SCAN+rVV10": [4.4, 5.9, 7.0], "optB88-vdW": [5.8, 7.1, 8.0], "RPBE": [4.6, 6.2, 7.2], "range": [1.4, 1.2, 1.0], "range_without_RPBE": [1.4, 1.2, 1.0]}}, "backward": {"rev-vdW-DF2_zero_point_change_to_the_top_eV": 0.01, "rev-vdW-DF2_prefactor_over_the_top_at_300_°C_per_s": "6.9e+12", "log10_rate_constant_per_s": {"rev-vdW-DF2": [-10.8, -6.7, -3.8], "r²SCAN+rVV10": [-12.4, -8.0, -4.9], "optB88-vdW": [-10.9, -6.7, -3.8], "RPBE": [-11.6, -7.3, -4.3], "range": [1.6, 1.3, 1.1], "range_without_RPBE": [1.6, 1.3, 1.1]}}, "from_the_gas": {"about": "Of an ideal gas that is trapped at every collision, and then either leaves or takes this step, on 15 sites a nm².", "collisions_per_site_and_s_at_10_Pa": [15000.0, 13000.0, 12000.0], "log10_chance_per_collision": {"rev-vdW-DF2": [0.0, 0.0, 0.0], "r²SCAN+rVV10": [0.0, 0.0, 0.0], "optB88-vdW": [0.0, 0.0, 0.0], "RPBE": [0.0, 0.0, 0.0], "range": [0.0, 0.0, 0.0], "range_without_RPBE": [0.0, 0.0, 0.0]}}}, "in_rev-vdW-DF2": {"apart": {"HCHO*": "C to 2 Ta; O to 2 Ta", "CH2*": "C to 3 Ta; H to 1 Ta", "O*": "O to 2 Ta"}, "along_the_path": {"before": {"eV_against_the_top_on_the_structures_mesh": -0.7, "parting_C1–O4_Å": 1.46, "bonded": "C to 2 Ta; O to 2 Ta"}, "top": {"eV_against_the_top_on_the_structures_mesh": 0.0, "parting_C1–O4_Å": 1.99, "bonded": "C to 2 Ta; O to 2 Ta"}, "after": {"eV_against_the_top_on_the_structures_mesh": -0.87, "parting_C1–O4_Å": 2.53, "bonded": "C to 2 Ta; O to 2 Ta"}}, "at_the_top": {"bonds_to_the_slab_Å": {"C1–Ta(s)": [2.24, 2.5], "O4–Ta(s)": [1.97, 2.05]}, "own_bonds_Å": {"C1–H2": 1.1, "C1–H3": 1.11}, "bader_charge_e": -1.35, "bader_charges_e": {"C1": -0.43, "H2": 0.06, "H3": 0.03, "O4": -1.01}, "work_function_eV": {"clean": 4.28, "with_it": 4.25}, "d_band_centre_of_the_bonded_atoms_when_clean_eV": 0.94, "largest_move_of_a_slab_atom_Å": 0.13, "wavenumbers_cm-1": "523i 189 259 417 436 454 562 703 885 1314 2875 2993", "structure_Å": "C1 0.00 0.00 0.98; H2 0.39 -0.82 1.60; H3 -0.27 0.83 1.67; O4 1.92 0.19 0.47; Ta(s) -1.11 -0.83 -0.78; Ta(s) 1.10 1.70 -0.49; Ta(s) 2.42 -0.88 -1.20"}}, "notes": ["No barrier was sought between the gas and its adsorbed state."], "run_times": ["a search for a fragment's poses with the learned potential PET-MAD (100 atoms): 267 s on 16 vCPUs (AMD EPYC).", "a search for a step's saddles with the learned potential PET-MAD (100 atoms): 867 s on 16 vCPUs (AMD EPYC).", "rev-vdW-DF2 search for a saddle and its ends in our DFT code, with the learned potential PET-MAD choosing the steps (100 atoms): 1,628 s on 16 vCPUs (AMD EPYC).", "rev-vdW-DF2 relaxation of a slab in our DFT code (96 atoms): 72 s on 16 vCPUs (AMD EPYC).", "rev-vdW-DF2 single point on a slab in our DFT code, with a search for lower electronic states, 3 runs (96 to 100 atoms): 51 to 1,028 s each on 16 vCPUs (AMD EPYC, Intel Xeon).", "r²SCAN+rVV10 single point on a slab in our DFT code, with a search for lower electronic states, 2 runs (96 to 100 atoms): 299 to 514 s each on 16 vCPUs (AMD EPYC, Intel Xeon).", "optB88-vdW single point on a slab in our DFT code, with a search for lower electronic states, 2 runs (96 to 100 atoms): 78 to 133 s each on 16 vCPUs (AMD EPYC, Intel Xeon).", "RPBE single point on a slab in our DFT code, with a search for lower electronic states, 2 runs (96 to 100 atoms): 153 to 211 s each on 16 vCPUs (Intel Xeon).", "searches for saddles and their ends with a learned potential, and not DFT (100 atoms): 19 s on one shared H100.", "rev-vdW-DF2 force constants of an adsorbate by finite differences in our DFT code (100 atoms): 683 s on 16 vCPUs (Intel Xeon)."]}